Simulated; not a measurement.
{"formula": "Ba2PdGa3", "space_group": "Pmm2", "property": "Bader charges", "method": {"name": "r²SCAN, with Bader's analysis of the density", "program": "our DFT code", "known_error": "In our tests on over 100 crystals, our DFT code's and VASP's mean charges of an element differed by 0.01 e in the median, and by about 0.3 e at most, in perchlorates, where our DFT code's match a calculation with all the electrons."}, "notes": ["Sites are numbered by element in the order of the structure's list, and are given only where an element's atoms differ by 0.05 e or more.", "A Bader charge is not an oxidation state: in a salt it's usually smaller, and in an alloy it also counts how the atoms share the space.", "Our own script averages the atoms' charges, and gives any maximum of the density on a bond between two like atoms of a non-metal or metalloid to those atoms.", "Electrons between the atoms, as in an electride, count as an atom's unless the density has a maximum there."], "caution": "The crystal's structure or ground state is in some doubt; see the notes after the results.", "structure": {"cell": {"a": 4.411, "b": 4.942, "c": 7.711}, "sites": [["Ba", "1a", 0, 0, 0], ["Ba", "1c", 0.5, 0, 0.4871], ["Pd", "1b", 0, 0.5, 0.327], ["Ga", "1b", 0, 0.5, 0.6607], ["Ga", "1d", 0.5, 0.5, 0.1571], ["Ga", "1d", 0.5, 0.5, 0.823]], "relaxed_in": "r²SCAN", "starting_structure": "a calculated one from the Alexandria database"}, "values": {"mean_charges_e": {"Ba": 1.23, "Pd": -0.99, "Ga": -0.49}, "charges_of_unlike_sites_e": {"Ga1": -0.49, "Ga2": -0.34, "Ga3": -0.65}, "mean_basin_volumes_Å3": {"Ba": 29.0, "Pd": 29.4, "Ga": 26.9}}, "ground_state": {"method": "r²SCAN", "program": "our DFT code", "energy_above_hull_meV_per_atom": 53, "magnetic_order": "antiferromagnetic"}, "notes_on_the_results": {"notes": ["The remaining notes are on the crystal's structure and ground state.", "Only some starts reach its moments, and DFT often gives such a metal moments that the real one lacks, so this one's may not be real."]}, "run_times": {"this_property": ["Our DFT code, r²SCAN single point with Bader charges (12 atoms, 288 k-points, spin-polarised): 78 s on 16 vCPUs (Intel Xeon)."]}}